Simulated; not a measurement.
{"formula": "BaCu2GeS4", "space_group": "P3_121", "property": "an insulator's quasiparticle gap, with spin–orbit coupling", "method": {"name": "G₀W₀ with spin–orbit coupling, starting from the crystal as relaxed in r²SCAN", "program": "dft", "run_in": "G₀W₀ with spin–orbit coupling", "as_run": ["G₀W₀ from r²SCAN, by the DFT code, on the structure that r²SCAN relaxed in the DFT code, with the screening's full dependence on frequency and without phonons. Each band edge is then moved as spin–orbit coupling moves it in r²SCAN."], "by_quantity": ["band gap, least direct gap: G₀W₀ from r²SCAN, plus r²SCAN's shift by spin–orbit coupling"], "in_general": "One step of many-body perturbation theory corrects the band edges, usually r²SCAN's. With elements beyond Ni, each then moves as spin–orbit coupling moves it in r²SCAN. Excitons and phonons are left out. On 23 heavy-atom crystals it missed measured gaps by 0.2 eV on average and 0.9 at worst, mostly too wide. Beyond those, CsF's was 0.8 too narrow. Those tests extrapolated the basis, where this calculation takes the DFT code's correction for it, and their errors needn't hold where compact d or f levels form a band edge. The DFT code calculates the quasiparticle levels, and r²SCAN's with and without the coupling. Our own scripts extrapolate the first in k-points, apply the DFT code's correction for the incomplete basis, interpolate them onto the crystal's denser bands, and add the coupling's effect.", "caveats": ["No parameter was fitted to measurement, but r²SCAN is G₀W₀'s usual start here because it came nearest to measured gaps in tests, which may have included this crystal."]}, "notes": ["G₀W₀ from r²SCAN, by the DFT code, on the structure that r²SCAN relaxed in the DFT code, with the screening's full dependence on frequency and without phonons. Each band edge is then moved as spin–orbit coupling moves it in r²SCAN."], "caution": "Some of these results are doubtful; see the notes after them.", "structure": {"cell": {"a": 6.229, "c": 15.446}, "sites": [["Ba", "3a", 0.4318, 0, "1/3"], ["Cu", "6c", 0.0684, 0.4218, 0.4221], ["Ge", "3b", 0.2886, 0, "5/6"], ["S", "6c", 0.0461, 0.5306, 0.0528], ["S", "6c", 0.0944, 0.7632, 0.498]], "relaxed_in": "r²SCAN", "starting_structure": "a measured one from the Crystallography Open Database"}, "values": {"band_gap_by_G₀W₀_plus_r²SCAN's_shift_by_spin–orbit_coupling_in_eV": 2.39, "least_direct_gap_by_G₀W₀_plus_r²SCAN's_shift_by_spin–orbit_coupling_in_eV": 2.39, "excess_of_the_least_direct_gap_over_the_band_gap_by_G₀W₀_plus_r²SCAN's_shift_by_spin–orbit_coupling_in_eV": 0}, "notes_on_the_results": {"notes": ["Band gap in G₀W₀, with spin–orbit coupling: 2.39 eV, direct, at Γ. Without the coupling the band gap is 2.41 eV. The steps and the error that follow are of that gap.", "In r²SCAN, G₀W₀'s two edge states lie 1.46 eV apart. With bare exact exchange in place of r²SCAN's exchange and correlation they would lie 10.8 eV apart, so screening takes back 8.4 eV. The quasiparticles' weights Z are 0.71 at the top and 0.78 at the bottom.", "Convergence: 9 k-points, with the screening and the empty bands cut off at 100 eV, give an unconverged 1.98 eV between the final edge states. Extrapolating the mesh, from 4 and 9 points, changes that by +0.04 eV. The DFT code's own correction for the incomplete basis, taken from two further runs on that finer mesh, one without it and one with it and with the program's own choice of bands and screening cutoff, changes those states' separation by +0.38 eV. The numerical error is about ±0.25 eV, mostly from the basis. That error's share from the basis isn't measured for this crystal, but is taken as 40% of the correction, and at least 0.25 eV.", "The compact d levels of Cu converge very slowly with the basis in GW, so where they form a band edge, the gap rests on the DFT code's correction for that basis, and may be off by a few tenths of an eV."], "on_the_method": {"caveats": ["The compact d levels of Cu converge very slowly with the basis in GW, so where they form a band edge, the gap rests on the DFT code's correction for that basis, and may be off by a few tenths of an eV.", "The numerical error is about ±0.25 eV, mostly from the basis. That error's share from the basis isn't measured for this crystal, but is taken as 40% of the correction, and at least 0.25 eV.", "It was published in P3₁, but has P3₁21 within 0.1 Å."], "uncertainty_of_the_calculation": {"band gap": "0.25 eV"}}}, "run_times": {"this_calculation": ["G₀W₀@r²SCAN quasiparticle energies with their ground state (24 atoms, 4 k-points, 1,308 bands, 100 eV screening cutoff): 62 s on 4 vCPUs (AMD EPYC).", "G₀W₀@r²SCAN quasiparticle energies with their ground state (24 atoms, 9 k-points, 1,308 bands, 100 eV screening cutoff): 48 s on 16 vCPUs (AMD EPYC).", "G₀W₀@r²SCAN quasiparticle energies without the basis correction, with their ground state (24 atoms, 9 k-points, 1,308 bands, 100 eV screening cutoff): 2.6 min on 4 vCPUs (Intel Xeon).", "G₀W₀@r²SCAN quasiparticle energies with the basis correction, with their ground state (24 atoms, 9 k-points, 780 bands, 101 eV screening cutoff): 2.5 min on 4 vCPUs (Intel Xeon).", "r²SCAN single point with band energies, 2 runs (24 atoms, 36 k-points, bands at 2 k-points): 26 to 28 s each on 4 vCPUs (AMD EPYC).", "r²SCAN+SOC single point with band energies (24 atoms, 36 k-points, with a search for the band edges over many further k-points): 54 s on 16 vCPUs (AMD EPYC).", "Together these used 55 vCPU-minutes."]}}